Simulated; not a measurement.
{"formula": "AgAlSbS4", "space_group": "Imma", "property": "lattice thermal conductivity", "of": {"temperature_K": 300}, "method": {"name": "harmonic phonons by finite displacements in r²SCAN", "program": "Our DFT code for the forces and phonopy 4.13 for the interpolation, with our own scripts for the force constants and sums", "known_error": "In our tests of r²SCAN, 11 of 136 crystals with a measured structure had an imaginary mode, and in 7 crystals whose lowest mode was at 20i to 73i cm⁻¹, VASP's lay within 9 cm⁻¹ of it."}, "notes": ["The electrons are smeared by 0.15 eV, which weakens any anomaly that comes from the Fermi surface.", "In a metal an imaginary mode can depend on the functional: in our test on a compound without moments, one of about 70i cm⁻¹ in r²SCAN was a real 75 in PBEsol.", "The k-points can move a metal's low modes far: in our tests a denser mesh raised one by half in one metal, and made a large imaginary one real in another.", "Wavevectors q are in the reciprocal axes of the conventional cell.", "The values leave out spin–orbit coupling."], "caution": "Some of these results are doubtful; see the notes after them.", "structure": {"cell": {"a": 7.294, "b": 7.637, "c": 10.599}, "sites": [["Ag", "4e", 0, 0.25, 0.647], ["Al", "4c", 0.25, 0.25, 0.25], ["Sb", "4a", 0, 0, 0], ["S", "8h", 0, 0.0366, 0.2467], ["S", "8i", 0.2498, 0.25, 0.4795]], "relaxed_in": "r²SCAN", "starting_structure": "a calculated one from the Alexandria database"}, "values": {"conductivity_W_per_m_K": null}, "ground_state": {"method": "r²SCAN", "program": "our DFT code", "energy_above_hull_meV_per_atom": 68, "magnetic_order": "none"}, "notes_on_the_results": {"notes": ["No conductivity was calculated, since the Boltzmann equation needs every phonon to be real.", "The imaginary modes weren't calculated again with more k-points, although too few can make one where the bands are steep.", "There are imaginary modes at 2 of the 5 wavevectors that were calculated. The lowest calculated mode is 182i cm⁻¹ at the zone-boundary point q = (0, 0, 1). It has 100% of its kinetic energy on S. S moves furthest. So the crystal, as calculated, would distort at 0 K, unless zero-point motion prevents it. Heat can make such a structure stable, which harmonic phonons can't show."]}, "run_times": {"this_property": ["Our DFT code, r²SCAN single point (14 atoms, 128 k-points): 26 s on 4 vCPUs (Intel Xeon).", "Our DFT code, r²SCAN single point, 64 runs: from 8 s (14 atoms, 128 k-points) to 81 s (28 atoms, 64 k-points) on 16 vCPUs, summing to 36 min.", "phonopy, phonon spectrum and thermal properties from given force constants (14 atoms): 2 s on 4 vCPUs (Intel Xeon).", "phonopy, phonon density of states from given force constants (14 atoms): 1 s on 4 vCPUs (Intel Xeon).", "Together these used 9.6 vCPU-hours."]}}